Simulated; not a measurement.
{"step": "H2O* → OH* + H*", "face": "δ-Ni₂Si(100)", "about": "Part of a network of reactions for the thermal atomic layer deposition of Ni2Si on itself. The slab was cut from the crystal at rev-vdW-DF2's lattice (a = 5.016, b = 3.715, c = 7.040 Å), and is 6.9 Å thick, with its lowest 44% of atoms held and Ni outermost. In rev-vdW-DF2 it had the lowest surface energy, by only 1 to 3%, of 57 endings of 9 low-index faces that aren't polar, each in its smallest cell, at chemical potentials midway between those of the film's equilibria with its two neighbouring solids. In rev-vdW-DF2's tests of this slab with Cl, CO and an adatom, a finer k-mesh than the energies' moved an energy of adsorption by up to 0.007 eV (0.5%), a wider cell (where the site was the same) by 0.009 eV (0.7%), and more held layers by 0.07 eV (5.0%), where the percentages are of those energies' mean size. The film is taken to be this form of the crystal, though it may grow in another, or be amorphous.", "method": "Plane-wave PAW DFT in our DFT code. rev-vdW-DF2 made the structures and vibrations, from starts that learned potentials proposed, and r²SCAN+rVV10, optB88-vdW and RPBE are single points on those structures. optB88-vdW is close kin to rev-vdW-DF2, so their agreement shows little, and RPBE has no dispersion, so it binds large fragments too weakly. A star marks what is adsorbed. Each fragment is alone in its cell on a clean face, where a film that grows is crowded and rough. Energies are electronic, with no zero-point energy unless they say so. The slab is Ni48Si24, with its lowest 32 atoms held, in a cell of 1.05 nm² by 22.5 Å, with a dipole correction. Its k-mesh is 2×2 shifted for structures and 3×3 for energies, which are extrapolated from a Gaussian smearing of 0.2 eV. Each energy had a search for lower electronic states. rev-vdW-DF2's also tested for a magnet, and the other methods have spin only where it found one. Wavenumbers are with the slab held still, so by the reduced mass the stretch of a bond to one of its atoms is too low, by up to about half where that atom is much the lighter. Reactants and products are each at their lowest found, and apart, from runs that aren't among those timed here. Free molecules and solids were relaxed in rev-vdW-DF2 too, in cells and meshes of their own, and each method has one cutoff for them and the slab. Atoms count as bonded within 1.22 times the sum of their covalent radii plus 0.1 Å, and hollows of different stacking aren't told apart.", "search": "The learned potential PET-MAD began 18 scans and 40 guesses with the bonds half made, and refined the lowest, which it also tried at 24 other places. Another learned potential climbed from 32 copies of the lowest tops. DFT tried 4 of the lowest paths, and a lower one may exist. Moves between sites and conformers are taken to be faster than the step. One calculator jumped between all these structures, which is the likely cause of any warning on its trajectory's energy.", "known_errors": ["Against 15 barriers of small molecules on Ru, Rh, Ir and NiAl, derived from measurements (three are those of functionals that match molecular beams, one of them RPBE), the mean absolute error was 0.41 eV (46% of the mean size) in rev-vdW-DF2, 0.50 (55%) in r²SCAN+rVV10, 0.35 (39%) in optB88-vdW and 0.16 (18%) in RPBE. On average rev-vdW-DF2 put the 7 from the gas 0.56 eV (77%) too low, the 5 splittings on the surface 0.29 eV (31%) too low and the 3 recombinations 0.28 eV (22%) too high. In rev-vdW-DF2, 29 differences between them of over 0.2 eV (0.87 on average) were 58% off, and 86% had the right sign. So rev-vdW-DF2 missed our pass mark (0.2 eV and 25%, with differences under 50% off and 85% right in sign). RPBE met it. Trends between faces are barely tested. No measured case had a halogen, a precursor or a large ligand, or was on Mo or a silicide.", "A random 162 steps were searched again on PET-MAD alone, about three times as hard and from another seed. In rev-vdW-DF2 its top was over 0.1 eV lower (about 14% of a typical barrier) in 24, and that much higher in 11. Only 10 of the lower ones were converged saddles that lead to the products, and those were at most 0.5 eV lower.", "As a test of the program alone, VASP made r²SCAN+rVV10 single points on the same structures for 1099 steps of smaller fragments without spin. Its barriers differed from our DFT code's by a mean 0.004 eV (0.6% of their mean size), and by at most 0.03."], "outcome": "The top is a saddle that was converged on DFT's forces, with a negative curvature along its mode. DFT relaxations from its two sides gave the structures before and after it. Those could stop at 0.05 eV/Å, so either may be a shelf and no true minimum.", "top_above_the_reactants_eV": {"rev-vdW-DF2": 1.0, "r²SCAN+rVV10": 1.14, "optB88-vdW": 0.99, "RPBE": 1.16, "range": "0.17 eV, 16% of their mean size (0.15 eV without RPBE)"}, "top_above_the_free_molecule_eV": {"rev-vdW-DF2": 0.34, "r²SCAN+rVV10": 0.33, "optB88-vdW": 0.33, "RPBE": 0.83, "range": "0.50 eV, 109% of their mean size (0.01 eV without RPBE)", "signs": "agree"}, "reaction_energy_eV": {"rev-vdW-DF2": -0.27, "r²SCAN+rVV10": -0.33, "optB88-vdW": -0.25, "RPBE": -0.11, "range": "0.22 eV, 92% of their mean size (0.08 eV without RPBE)", "signs": "agree"}, "rates": {"about": "By transition-state theory, at kT/h over the highest in free energy of the top and the two sides, with no tunnelling, diffusion or count of equivalent paths. Where two fragments meet, a constant is per site, and is to be multiplied by both coverages. The adsorbate's atoms vibrate harmonically on a rigid slab, with imaginary modes and those under 50 cm⁻¹ raised to that, which understates the entropy of what is loosely bound.", "°C": [200, 300, 400], "forward": {"rev-vdW-DF2_zero_point_change_to_the_top_eV": -0.19, "rev-vdW-DF2_prefactor_over_the_top_at_300_°C_per_s": "7.1e+11", "log10_rate_constant_per_s": {"rev-vdW-DF2": [3.1, 4.7, 5.8], "r²SCAN+rVV10": [1.7, 3.5, 4.7], "optB88-vdW": [3.3, 4.8, 5.9], "RPBE": [1.5, 3.3, 4.6], "range": [1.8, 1.5, 1.3], "range_without_RPBE": [1.6, 1.3, 1.2]}}, "backward": {"rev-vdW-DF2_zero_point_change_to_the_top_eV": -0.07, "rev-vdW-DF2_prefactor_over_the_top_at_300_°C_per_s": "1.7e+13", "log10_rate_constant_per_s": {"rev-vdW-DF2": [0.3, 2.6, 4.3], "r²SCAN+rVV10": [-1.7, 0.9, 2.8], "optB88-vdW": [0.6, 2.9, 4.5], "RPBE": [0.4, 2.7, 4.3], "range": [2.3, 2.0, 1.7], "range_without_RPBE": [2.3, 2.0, 1.7]}}, "from_the_gas": {"about": "Of an ideal gas that is trapped at every collision, and then either leaves or takes this step, on 15 sites a nm².", "collisions_per_site_and_s_at_10_Pa": [19000.0, 17000.0, 16000.0], "log10_chance_per_collision": {"rev-vdW-DF2": [-5.4, -4.9, -4.5], "r²SCAN+rVV10": [-5.2, -4.7, -4.3], "optB88-vdW": [-5.3, -4.8, -4.4], "RPBE": [-10.5, -9.1, -8.1], "range": [5.3, 4.4, 3.8], "range_without_RPBE": [0.2, 0.2, 0.2]}}}, "in_rev-vdW-DF2": {"apart": {"H2O*": "O to 1 Ni", "H*": "H to 2 Ni", "OH*": "O to 1 Ni and 1 Si"}, "along_the_path": {"before": {"eV_against_the_top_on_the_structures_mesh": -0.58, "parting_O1–H3_Å": 0.98, "bonded": "no bond to the slab"}, "top": {"eV_against_the_top_on_the_structures_mesh": 0.0, "parting_O1–H3_Å": 1.38, "bonded": "O to 1 Si; H to 1 Ni"}, "after": {"eV_against_the_top_on_the_structures_mesh": -1.26, "parting_O1–H3_Å": 3.82, "bonded": "O to 1 Ni and 1 Si; H to 2 Ni"}}, "at_the_top": {"bonds_to_the_slab_Å": {"O1–Si(s)": [1.83], "H3–Ni(s)": [1.61]}, "own_bonds_Å": {"O1–H2": 0.98}, "bader_charge_e": -0.43, "bader_charges_e": {"O1": -1.21, "H2": 0.56, "H3": 0.22}, "work_function_eV": {"clean": 4.95, "with_it": 4.75}, "d_band_centre_of_the_bonded_atoms_when_clean_eV": -1.64, "largest_move_of_a_slab_atom_Å": 0.14, "wavenumbers_cm-1": "961i 96 201 298 463 705 878 1158 3558", "structure_Å": "O1 0.00 0.00 1.24; H2 0.72 -0.52 1.65; H3 -0.93 -0.91 0.78; Si(s) 0.39 0.41 -0.50; Ni(s) -1.26 -1.34 -0.74"}}, "notes": ["No barrier was sought between the gas and its adsorbed state."], "run_times": ["a search for a fragment's poses with the learned potential PET-MAD (75 atoms): 188 s on 16 vCPUs (AMD EPYC).", "a search for a step's saddles with the learned potential PET-MAD (75 atoms): 1,394 s on 16 vCPUs (AMD EPYC).", "rev-vdW-DF2 search for a saddle and its ends in our DFT code, with the learned potential PET-MAD choosing the steps, 2 runs (75 atoms): 373 to 637 s each on 16 vCPUs (AMD EPYC).", "rev-vdW-DF2 relaxation of a slab in our DFT code (72 atoms): 23 s on 16 vCPUs (AMD EPYC).", "rev-vdW-DF2 single point on a slab in our DFT code, with a search for lower electronic states, 3 runs (72 to 75 atoms): 21 to 228 s each on 16 vCPUs (AMD EPYC).", "r²SCAN+rVV10 single point on a slab in our DFT code, with a search for lower electronic states, 2 runs (72 to 75 atoms): 89 to 123 s each on 16 vCPUs (AMD EPYC).", "optB88-vdW single point on a slab in our DFT code, with a search for lower electronic states, 2 runs (72 to 75 atoms): 32 to 35 s each on 16 vCPUs (AMD EPYC).", "RPBE single point on a slab in our DFT code, with a search for lower electronic states, 2 runs (72 to 75 atoms): 26 to 27 s each on 16 vCPUs (AMD EPYC).", "searches for saddles and their ends with a learned potential, and not DFT (75 atoms): 21 s on one shared H100.", "rev-vdW-DF2 force constants of an adsorbate by finite differences in our DFT code (75 atoms): 278 s on 16 vCPUs (AMD EPYC)."]}